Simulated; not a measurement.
{"formula": "NaPb2IO6", "space_group": "P2_1/c", "property": "relaxed structure and formation energy", "method": {"name": "r²SCAN", "program": "dft", "known_error": "On oxides and halides in our tests, it missed measured formation enthalpies by 0.07 eV per atom and volumes by 1% on average. Its competing phases and elements may have used one too. Put on one zero, their energies agreed within 0.13 meV per atom in nine of ten, but about one magnetic run in fifty ended in another state."}, "notes": ["A learned potential took the relaxation's first steps, and DFT finished it. No distortion of lower symmetry was looked for, except any that an order of spins or orbitals brings, so the crystal may be unstable against one.", "The values with spin–orbit coupling rest on a further run, with no atom moved. All the others leave it out. In our tests on four compounds of Pb, formation energies lay 0.12 eV per atom below measured enthalpies on average without the coupling, and 0.03 below with it.", "The hull is built from a list of measured and predicted phases of these elements, in the same method. Most of those were relaxed by a learned potential and then loosely by DFT, which in a few left the potential's cell as it was.", "Without spin–orbit coupling, which lowers free atoms of Tl, Pb, Bi and Po, the cohesive energy is too high.", "A label such as O1 counts that element's sites, in the structure's order.", "The formation energy is relative to bcc Na, fcc Pb, solid I₂ and O₂ molecules.", "The gap in r²SCAN is typically 20 to 30% too narrow, by our tests.", "With spin–orbit coupling a gap in r²SCAN is usually too narrow, so it needn't be nearer the real one than the gap without."], "values": {"formation_energy_eV_per_atom": -1.068, "energy_above_hull_meV_per_atom": 0, "cohesive_energy_eV_per_atom": 3.57, "band_gap_eV": 3.42, "gap_is_direct": false, "least_direct_gap_eV": 3.53, "density_g_per_cm3": 7.77, "volume_Å3_per_atom": 14.11, "magnetic_order": "none", "formation_energy_with_spin_orbit_eV_per_atom": -0.992, "band_gap_with_spin_orbit_eV": 3.26, "least_direct_gap_with_spin_orbit_eV": 3.36, "dimensions_of_bonding": 3, "is_polar": false, "nearest_neighbours_Å": {"I–O": 1.88, "Na–O": 2.31, "Pb–O": 2.49}, "neighbours": {"Na": "6 O (2 at 2.31, 2 at 2.35 and 2 at 2.37 Å) [NaO₆ octahedron, angles 81 to 99°]", "Pb": "6 O at 2.49 to 2.83 Å [2 more O at 3.10 to 3.17 Å]", "I": "6 O (2 at 1.88 and 4 at 1.89 Å) [IO₆ octahedron]", "O1": "1 I at 1.88 Å, 1 Na at 2.35 Å and 2 Pb at 2.60 and 2.65 Å", "O2": "1 I at 1.89 Å, 1 Na at 2.37 Å and 2 Pb at 2.51 and 2.70 Å", "O3": "1 I at 1.89 Å, 1 Na at 2.31 Å and 2 Pb at 2.49 and 2.83 Å"}, "shortest_distances_of_other_pairs_Å": {"Na–Pb": 3.49, "Pb–Pb": 3.98}, "lowest_mixture_of_other_formulas": [{"formula": "NaIO3", "space_group": "Pnma", "share_of_atoms": 0.5, "formation_energy_eV_per_atom": -0.956, "structure_is_from": "the Materials Project"}, {"formula": "Pb3O4", "space_group": "P4_2/mbc", "share_of_atoms": 0.35, "formation_energy_eV_per_atom": -1.166, "structure_is_from": "the Materials Project"}, {"formula": "PbO2", "space_group": "P4_2/mnm", "share_of_atoms": 0.15, "formation_energy_eV_per_atom": -0.964, "structure_is_from": "the Materials Project"}], "energy_above_that_mixture_meV_per_atom": -37}, "structure": {"cell": {"a": 6.023, "b": 5.687, "c": 10.15, "beta": 125.73}, "sites": [["Na", "2a", 0, 0, 0], ["Pb", "4e", 0.2652, 0.0142, 0.7589], ["I", "2d", 0.5, 0, 0.5], ["O", "4e", 0.2077, 0.0363, 0.2796], ["O", "4e", 0.3233, 0.2057, 0.5577], ["O", "4e", 0.3306, 0.7373, 0.5204]], "relaxed_in": "r²SCAN", "before_relaxation": {"source": "a calculated one from the Materials Project", "space_group": "P2_1/c", "cell": {"a": 5.99, "b": 5.688, "c": 10.091, "beta": 125.57}, "sites": [["Na", "2a", 0, 0, 0], ["Pb", "4e", 0.2643, 0.0139, 0.7574], ["I", "2d", 0.5, 0, 0.5], ["O", "4e", 0.2092, 0.0317, 0.2787], ["O", "4e", 0.322, 0.2105, 0.5547], ["O", "4e", 0.3276, 0.7427, 0.5229]]}}, "notes_on_the_results": {"notes": ["Through its 6 O, Na shares edges with 6 Pb, and corners with 6 I. Through its 6 O, Pb shares edges with 3 Na, 1 Pb and 2 I, and corners with 4 Pb (Pb–O–Pb 103 to 106°) and 2 I. Through its 6 O, I shares edges with 4 Pb, and corners with 6 Na and 4 Pb.", "Another structure of this formula, one from the Materials Project in space group Fm-3m, lies 31 meV per atom above the crystal.", "The relaxed crystal is itself among the listed phases, one from the Materials Project, and the Materials Project or the COD lists a sample in its space group.", "No moments survive from a start with parallel spins.", "The band gap is indirect, from a point near k = (0.23, 0.47, −0.27) to Γ. The least direct gap lies at Γ. Here k is in the reciprocal axes of the conventional cell."]}, "run_times": {"relaxation_and_ground_state": ["r²SCAN single point, 2 runs (20 atoms): 12 s (24 k-points) and 20 s (36 k-points, spin-polarised) on 4 vCPUs (AMD EPYC).", "r²SCAN single point (20 atoms, 144 k-points): 10 s on 16 vCPUs (AMD EPYC).", "r²SCAN relaxation (20 atoms, 36 k-points, 6 steps): 9 s on 16 vCPUs (AMD EPYC).", "r²SCAN single point with band energies (20 atoms, 36 k-points, bands at 97 k-points): 14 s on 16 vCPUs (AMD EPYC).", "r²SCAN single point with band energies, 2 runs (20 atoms, 36 k-points): 15 s (bands at 10 k-points) and 18 s (bands at 24 k-points) on 4 vCPUs (AMD EPYC).", "r²SCAN+SOC single point with band energies, 2 runs (20 atoms, 24 k-points): 12 s (with a search for the band edges over many further k-points) and 21 s (bands at 13 k-points) on 16 vCPUs (AMD EPYC).", "Together these used 22 vCPU-minutes."]}}